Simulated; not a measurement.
{"formula": "Sc4Ag2In5", "space_group": "P2/m", "property": "plasma frequency and Fermi velocity", "method": {"name": "r²SCAN", "program": "The DFT code and BoltzTraP2 26.3.1", "known_error": "In our tests on 28 metals, its plasma frequencies missed the measured ones by 13% in the median and were mostly too high, most of all in the magnets Fe and FeSn, at 1.7 and 2.6 times the measured."}, "notes": ["BoltzTraP2 interpolated the bands from 2350 irreducible k-points. The sums over the Fermi surface are at 300 K, without spin–orbit coupling. The plasma frequency is Drude's, unscreened. All electrons are taken to have one mean free path λ, which isn't calculated. Correlations that make electrons heavier are left out.", "These are the figures of the magnetic order that is given, and can change much with that order."], "caution": "The crystal's structure or ground state is in some doubt; see the notes after the results.", "structure": {"cell": {"a": 7.555, "b": 3.279, "c": 9.744, "beta": 94.7}, "sites": [["Sc", "2m", 0.2373, 0, 0.5604], ["Sc", "2m", 0.3264, 0, 0.1182], ["Ag", "2n", 0.4331, 0.5, 0.3657], ["In", "1b", 0, 0.5, 0], ["In", "2n", 0.0575, 0.5, 0.3109], ["In", "2n", 0.3246, 0.5, 0.8408]], "relaxed_in": "r²SCAN", "starting_structure": "a calculated one from the Alexandria database"}, "values": {"plasma_frequency_eV": 3.31, "rms_fermi_velocity_1e5_m_per_s": 3.66, "resistivity_times_mean_free_path_1e-16_ohm_m2": 18.0, "lowest_plasma_frequency_eV": 2.43, "highest_plasma_frequency_eV": 4.35, "resistivity_times_mean_free_path_along_best_axis_1e-16_ohm_m2": 11.9, "resistivity_times_mean_free_path_along_worst_axis_1e-16_ohm_m2": 29.2}, "ground_state": {"method": "r²SCAN", "program": "dft", "energy_above_hull_meV_per_atom": 45, "magnetic_order": "antiferromagnetic", "kind_of_order_is_decided_in_this_method": false}, "notes_on_the_results": {"notes": ["The plasma frequency is 4.35 eV along b, 2.83 at 24° from a and 2.43 at 11° from [101], with a root mean square of 3.31. On their own k-mesh, these sums have 0.68 states per eV and atom at the Fermi level.", "The resistivity times λ is 11.9 × 10⁻¹⁶ Ω m² along b, 20.9 at 20° from a and 29.2 at 15° from [101], with a harmonic mean of 18.0.", "The remaining notes are on the crystal's structure and ground state.", "The magnetic order is undecided, since the lowest states are too close to rank with confidence. Only some starts reach its moments, and DFT often gives such a metal moments that the real one lacks, so this one's may not be real."]}, "run_times": {"this_property": ["r²SCAN single point with band energies, 14 runs (22 atoms, 200 k-points, spin-polarised): from 1.7 min (bands at 50 k-points) to 5.1 min (bands at 470 k-points) on 16 vCPUs (AMD EPYC), summing to 57 min.", "BoltzTraP2, band interpolation and Boltzmann transport, 5 runs (22 atoms, 28 bands): from 4 s (50 irreducible k-points) to 38 s (2,350 irreducible k-points) on 4 vCPUs (AMD EPYC), summing to 60 s.", "Together these used 15 vCPU-hours."]}}